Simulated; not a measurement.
{"formula": "Nb5Mn3", "space_group": "P4/mmm", "property": "plasma frequency and Fermi velocity", "method": {"name": "r²SCAN", "program": "The DFT code and BoltzTraP2 26.3.1", "known_error": "In our tests on 28 metals, its plasma frequencies missed the measured ones by 13% in the median and were mostly too high, most of all in the magnets Fe and FeSn, at 1.7 and 2.6 times the measured."}, "notes": ["BoltzTraP2 interpolated the bands from 396 irreducible k-points. The sums over the Fermi surface are at 300 K, without spin–orbit coupling. The plasma frequency is Drude's, unscreened. All electrons are taken to have one mean free path λ, which isn't calculated. Correlations that make electrons heavier are left out."], "values": {"plasma_frequency_eV": 4.77, "rms_fermi_velocity_1e5_m_per_s": 5.49, "resistivity_times_mean_free_path_1e-16_ohm_m2": 12.7, "lowest_plasma_frequency_eV": 3.6, "highest_plasma_frequency_eV": 5.26, "resistivity_times_mean_free_path_along_best_axis_1e-16_ohm_m2": 10.7, "resistivity_times_mean_free_path_along_worst_axis_1e-16_ohm_m2": 20.9}, "structure": {"cell": {"a": 3.088, "c": 12.794}, "sites": [["Nb", "1a", 0, 0, 0], ["Nb", "2g", 0, 0, 0.2367], ["Nb", "2h", 0.5, 0.5, 0.3819], ["Mn", "1b", 0, 0, 0.5], ["Mn", "2h", 0.5, 0.5, 0.1194]], "relaxed_in": "r²SCAN", "starting_structure": "a calculated one from the Alexandria database"}, "ground_state": {"method": "r²SCAN", "program": "dft", "energy_above_hull_meV_per_atom": 87, "magnetic_order": "none"}, "notes_on_the_results": {"notes": ["The plasma frequency is 5.26 eV in the ab plane and 3.60 along c, with a root mean square of 4.77. On their own k-mesh, these sums have 0.44 states per eV and atom at the Fermi level.", "The resistivity times λ is 10.7 × 10⁻¹⁶ Ω m² in the ab plane and 20.9 along c, with a harmonic mean of 12.7."]}, "run_times": {"this_property": ["r²SCAN single point with band energies, 2 runs (8 atoms, 507 k-points): 20 s (bands at 180 k-points) and 22 s (bands at 77 k-points) on 4 vCPUs (AMD EPYC).", "r²SCAN single point with band energies, 3 runs (8 atoms, 507 k-points): from 8 s to 11 s (both of those: bands at 320 k-points) on 16 vCPUs (AMD EPYC), summing to 30 s.", "BoltzTraP2, band interpolation and Boltzmann transport, 3 runs (8 atoms, 9 bands): from 7 s (77 irreducible k-points) to 10 s (396 irreducible k-points) on 4 vCPUs (AMD EPYC), summing to 26 s.", "Together these used 13 vCPU-minutes."]}}